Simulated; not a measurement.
{"formula": "MgZnCo4S8", "space_group": "F-43m", "property": "spin–orbit splittings at the band edges", "method": {"name": "r²SCAN with spin–orbit coupling", "program": "dft", "known_error": "In our tests on 11 semiconductors with no atom heavier than tellurium, r²SCAN's split-off energies were typically 5% under the measured ones (in Carrier and Wei, arXiv:cond-mat/0403409), while its gaps are usually too narrow, and its spin splittings have had only one test against measurement (Sakano et al., arXiv:1205.3005)."}, "notes": ["The bands, and so the gap, were made self-consistent with spin–orbit coupling, with no atom moved.", "Coordinates of k are in the reciprocal axes of the conventional cell."], "values": {"r²SCAN_gap_without_the_coupling_eV": 1.08, "r²SCAN_gap_with_the_coupling_eV": 1.05, "valence_top_at": "near k = (0.46, 0, 0)", "conduction_bottom_at": "near k = (1, 0.06, 0.06)", "valence_spin_splitting_meV": 0, "conduction_spin_splitting_meV": 1}, "structure": {"cell": {"a": 9.672}, "sites": [["Mg", "4a", 0, 0, 0], ["Zn", "4c", 0.25, 0.25, 0.25], ["Co", "16e", 0.6254, 0.6254, 0.6254], ["S", "16e", 0.3898, 0.3898, 0.3898], ["S", "16e", 0.8576, 0.8576, 0.8576]], "relaxed_in": "r²SCAN", "starting_structure": "a calculated one from the Materials Project"}, "ground_state": {"method": "r²SCAN", "program": "dft", "energy_above_hull_meV_per_atom": 40, "magnetic_order": "none"}, "notes_on_the_results": {"notes": ["Without the coupling, neither edge is a threefold level that lies clear of the other bands, so no split-off energy is given.", "Spins at the valence edge: the band's two branches lie within 1 meV of each other. The edge is a valley away from the k-points at which time reversal makes them meet, so it has no linear coefficient.", "Spins at the conduction edge: the band's two branches lie 1.1 meV apart. The edge lies 0.057 Å⁻¹ from X, where time reversal makes them meet, and 16 meV lower than the band there. That is more than the splitting, so the edge has been moved by something else, and no linear coefficient describes it.", "The remaining notes are on the crystal's structure and ground state.", "At its size, the gap in r²SCAN is typically 20 to 40% too narrow, by our tests, and can be under half the real one."]}, "run_times": {"this_property": ["r²SCAN+SOC single point with band energies (14 atoms, 4×4×4 k-mesh, with a search for the band edges over many further k-points): 28 s on 16 vCPUs (AMD EPYC)."]}}